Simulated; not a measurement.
{"formula": "TiAl3", "space_group": "I4/mmm", "property": "plasma frequency and Fermi velocity", "method": {"name": "r²SCAN", "program": "The DFT code and BoltzTraP2 26.3.1", "known_error": "In our tests on 28 metals, its plasma frequencies missed the measured ones by 13% in the median and were mostly too high, most of all in the magnets Fe and FeSn, at 1.7 and 2.6 times the measured."}, "notes": ["BoltzTraP2 interpolated the bands from 218 irreducible k-points. The sums over the Fermi surface are at 300 K, without spin–orbit coupling. The plasma frequency is Drude's, unscreened. All electrons are taken to have one mean free path λ, which isn't calculated. Correlations that make electrons heavier are left out."], "values": {"plasma_frequency_eV": 3.34, "rms_fermi_velocity_1e5_m_per_s": 4.74, "resistivity_times_mean_free_path_1e-16_ohm_m2": 21.4, "lowest_plasma_frequency_eV": 2.26, "highest_plasma_frequency_eV": 3.77, "resistivity_times_mean_free_path_along_best_axis_1e-16_ohm_m2": 17.0, "resistivity_times_mean_free_path_along_worst_axis_1e-16_ohm_m2": 44.3}, "structure": {"cell": {"a": 3.853, "c": 33.607}, "sites": [["Ti", "4e", 0, 0, 0.0583], ["Ti", "4e", 0, 0, 0.3136], ["Al", "4c", 0, 0.5, 0], ["Al", "4d", 0, 0.5, 0.25], ["Al", "4e", 0, 0, 0.1873], ["Al", "4e", 0, 0, 0.4377], ["Al", "8g", 0, 0.5, 0.1236]], "relaxed_in": "r²SCAN", "starting_structure": "a calculated one from the Materials Cloud three-dimensional crystals database, as copied in the data set Massive Atomic Diversity"}, "ground_state": {"method": "r²SCAN", "program": "dft", "energy_above_hull_meV_per_atom": 0, "magnetic_order": "none"}, "notes_on_the_results": {"notes": ["The plasma frequency is 3.77 eV in the ab plane and 2.26 along c, with a root mean square of 3.34.", "The resistivity times λ is 17.0 × 10⁻¹⁶ Ω m² in the ab plane and 44.3 along c, with a harmonic mean of 21.4."]}, "run_times": {"this_property": ["r²SCAN single point with band energies, 5 runs (16 atoms, 200 k-points): from 6 s (bands at 40 k-points) to 21 s (bands at 320 k-points) on 16 vCPUs, summing to 61 s.", "BoltzTraP2, band interpolation and Boltzmann transport, 3 runs (16 atoms, 7 bands): from 3 s (40 irreducible k-points) to 4 s (218 irreducible k-points) on 4 vCPUs (AMD EPYC), summing to 11 s.", "Together these used 17 vCPU-minutes."]}}